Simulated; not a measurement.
{"formula": "Ir2CoGa", "space_group": "P4/mmm", "property": "optical response and colour of a metal", "method": {"name": "r²SCAN", "program": "dft", "known_error": "In our tests on 21 metals, its reflectance near 633 nm missed the measured one by 4 percentage points in the median, but by 19 to 28 in copper, TiN and AuAl₂, and in an earlier test by 38 in VN."}, "notes": ["The spectrum is that of independent particles, without local fields or spin–orbit coupling. The free electrons' damping isn't calculated, but taken as 0.1 eV. The transitions between bands are smeared by 0.1 eV, and their lifetimes, which would smooth peaks and dips, are left out.", "A reflectance is a flat surface's at normal incidence, and the colour is that of its mirror reflection in daylight. They and ε are means over polarisations. The film is free-standing and has that mean ε, and the sunlight is AM1.5G. The sphere is far smaller than the wavelength, and a value for a range is a mean over photon energy. The dip is the lowest clear local minimum from 390 to 750 nm, and its place is only rough.", "These are the figures of the magnetic order that is given, and can change much with that order. The plasma energy and colour can be far off if the moments are false.", "The lowest plasmon is taken as the first energy at which ε₁ rises through zero with an ε₂ under 2, or under 5 if that zero is sharp. The strongest peak of energy loss can lie far higher. Over 8 eV ε₁ often grazes zero, so the plasmon can be many eV wide, and another zero could have counted. Its energy hasn't been tested against measurement.", "The remaining notes are on the crystal's structure and ground state.", "r²SCAN puts the magnetic metals Cr, Fe and Co too low in energy beside many of their compounds, so one that has been made can seem unstable, most of all where that element is among its competing phases.", "r²SCAN can give a metal moments that are too large, or that the real one lacks, and can choose the wrong order."], "caution": "The crystal's structure or ground state is in some doubt; see the notes after the results.", "values": {"unscreened_plasma_energy_of_free_electrons_eV": 4.72, "least_unscreened_plasma_energy_over_polarisations_eV": 4.17, "polarisation_of_plasmon_and_onset": "across c", "lowest_plasmon_eV": 20.99, "interband_onset_eV": null, "reflectance_percent": {"450 nm": 55, "550 nm": 54, "633 nm": 52, "650 nm": 53}, "permittivity_at_633_nm": {"ε1": 8.4, "ε2": 23}, "dip_in_reflectance": {"wavelength_nm": 600, "reflectance_percent": 52}, "interband_ε2": {"0.5 eV": 25, "0.75 eV": 26, "1 eV": 25, "1.25 eV": 24, "1.5 eV": 25, "2 eV": 23, "3 eV": 20, "5 eV": 8.7}, "colour_CIELAB": {"L*": 78, "a*": -2, "b*": -1, "C*": 2}, "sunlight_absorbed_by_an_opaque_piece_percent": 44, "daylight_through_a_10_nm_film_percent": 17, "width_of_hyperbolic_range_eV": 0.0, "absorption_of_a_small_sphere_in_water_um2_per_um3": {"400 to 700 nm": 11, "700 to 1350 nm": 4.6}, "mean_interband_ε2_from_800_to_2500_nm": 25}, "structure": {"cell": {"a": 2.987, "c": 6.005}, "sites": [["Ir", "2g", 0, 0, 0.2498], ["Co", "1c", 0.5, 0.5, 0], ["Ga", "1d", 0.5, 0.5, 0.5]], "relaxed_in": "r²SCAN", "starting_structure": "a calculated one from the Alexandria database"}, "ground_state": {"method": "r²SCAN", "program": "dft", "energy_above_hull_meV_per_atom": 74, "magnetic_order": "ferromagnetic"}, "notes_on_the_results": {"notes": ["The free electrons' plasma energy is 4.72 eV (5.0 across c and 4.2 along c). The plasmon is given for light polarised across c, where the crystal conducts best. That polarisation's ε₁ first rises through zero at 0.97 eV, but with an ε₂ of 28 that is too damped to count as a plasmon. The lowest zero that is sharp, or has little loss, is the plasmon at 20.99 eV.", "For light polarised across c, the ε₂ of the transitions between bands is already over 1 at 0.3 eV, the lowest energy that is looked at, so no onset is given. A clear window, in which it stays under 1 just above the plasmon, is looked for only where the plasmon lies under 5 eV.", "At 633 nm, depending on the polarisation, it reflects 51% across c and 56% along c, a contrast of 5 points.", "The absorption of a small sphere of it in water has no strong, clear peak between 0.5 and 5 eV, but rises to 58 μm² per μm³ by 5 eV. The sphere's plasmon needs ε₁ near −3.5 and a small ε₂.", "From 2.28 eV to 2.89 eV, ε₁ is negative for one polarisation and positive for another, and that is the widest of several such stretches. But to count as hyperbolic it has to be larger in size than ε₂ in both, and no such range is 0.05 eV wide. Within that stretch it comes nearest at 2.60 eV, where ε is 5.0 + 21i across c and −5.1 + 23i along c.", "The remaining notes are on the crystal's structure and ground state.", "The crystal's relaxation moved far from the starting structure.", "Another structure of this formula, one built by analogy with a form of Ir₂FeGa, in space group Fm-3m, lies 41 meV per atom below the crystal."]}, "run_times": {"this_property": ["r²SCAN single point with independent-particle optics (4 atoms, 3,872 k-points, 968-point k-mesh for the optics, 67 bands, k·p interpolation between the k-points, spin-polarised): 1.7 min on 4 vCPUs (Intel Xeon)."]}}